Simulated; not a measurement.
{"formula": "C6H6CrN4S2", "space_group": "P2_12_12_1", "property": "band gap", "method": {"name": "HSE06, without phonons or spin–orbit coupling", "program": "dft", "known_error": "In our tests on 44 magnetic insulators of 3d metals, HSE06 missed the measured gap, mostly an edge of absorption, by 0.7 eV on average, and was usually too wide."}, "notes": ["HSE06's band edges were sought on its k-mesh, at points where the ground state's bands lie at or near their edges, and where its own levels pointed to a narrower gap. So a place that symmetry doesn't fix is usually taken from those bands, and is only rough.", "HSE06 can open a false gap in a magnetic chalcogenide, pnictide or intermetallic compound of V, Cr, Fe, Co or Ni that is really a metal, or make a real gap far too wide: in one of our tests three times the measured one.", "Excitations within a partly filled d shell can absorb light far below this gap.", "Coordinates of k are in the reciprocal axes of the conventional cell.", "The remaining notes are on the crystal's structure and ground state.", "r²SCAN+rVV10 can choose the wrong magnetic order, or give one to a crystal that really has none."], "structure": {"cell": {"a": 8.84, "b": 8.933, "c": 12.317}, "sites": [["Cr", "4a", 0.0959, 0.1535, 0.125], ["C", "4a", 0.0506, 0.3314, 0.366], ["C", "4a", 0.0683, 0.5688, 0.8793], ["C", "4a", 0.077, 0.9965, 0.6225], ["C", "4a", 0.2024, 0.3679, 0.6328], ["C", "4a", 0.2305, 0.7958, 0.3823], ["C", "4a", 0.2388, 0.4824, 0.126], ["N", "4a", 0.0022, 0.952, 0.129], ["N", "4a", 0.1066, 0.7492, 0.3738], ["N", "4a", 0.1933, 0.3617, 0.1223], ["N", "4a", 0.1949, 0.9421, 0.6246], ["H", "4a", 0.0716, 0.6474, 0.9472], ["H", "4a", 0.0856, 0.6305, 0.8037], ["H", "4a", 0.0864, 0.3719, 0.6634], ["H", "4a", 0.1579, 0.4856, 0.8891], ["H", "4a", 0.2018, 0.315, 0.5526], ["H", "4a", 0.2267, 0.6978, 0.1876], ["S", "4a", 0.0973, 0.1469, 0.8962], ["S", "4a", 0.1242, 0.1657, 0.3592]], "relaxed_in": "r²SCAN+rVV10", "starting_structure": "a measured one from the Crystallography Open Database"}, "values": {"band_gap_eV": 3.05, "gap_type": "indirect, but nearly direct", "valence_top_at": "Γ", "conduction_bottom_at": "zone-boundary point k = (0.5, 0.5, 0)", "least_direct_gap_eV": 3.08, "least_direct_gap_at": "near k = (0.5, 0.5, 0.35)"}, "ground_state": {"method": "r²SCAN+rVV10", "program": "dft", "energy_above_hull_meV_per_atom": 267, "band_gap_eV": 1.54, "magnetic_order": "antiferromagnetic"}, "notes_on_the_results": {"notes": ["The remaining notes are on the crystal's structure and ground state.", "Its volume ends 8% smaller than in the measured structure from which it began. The calculation leaves out thermal and zero-point expansion."]}, "run_times": {"this_property": ["HSE06 single point with band energies (76 atoms, 4 k-points, bands at 5 k-points, spin-polarised): 78 s on 32 vCPUs (AMD EPYC)."]}}